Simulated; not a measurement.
{"formula": "BaAu2Zn3", "space_group": "P6/mmm", "property": "optical response and colour of a metal", "method": {"name": "r²SCAN", "program": "dft", "known_error": "In our tests on 21 metals, its reflectance near 633 nm missed the measured one by 4 percentage points in the median, but by 19 to 28 in copper, TiN and AuAl₂, and in an earlier test by 38 in VN."}, "notes": ["The spectrum is that of independent particles, without local fields or spin–orbit coupling. The free electrons' damping isn't calculated, but taken as 0.1 eV. The transitions between bands are smeared by 0.1 eV, and their lifetimes, which would smooth peaks and dips, are left out.", "A reflectance is a flat surface's at normal incidence, and the colour is that of its mirror reflection in daylight. They and ε are means over polarisations. The film is free-standing and has that mean ε, and the sunlight is AM1.5G. The sphere is far smaller than the wavelength, and a value for a range is a mean over photon energy.", "r²SCAN puts the filled d bands of Au too high, so any transitions from them begin too low, in a true metal by some tenths of an eV.", "The lowest plasmon is taken as the first energy at which ε₁ rises through zero with an ε₂ under 2, or under 5 if that zero is sharp. The strongest peak of energy loss can lie far higher. Over 8 eV ε₁ often grazes zero, so the plasmon can be many eV wide, and another zero could have counted. Its energy hasn't been tested against measurement."], "structure": {"cell": {"a": 5.832, "c": 4.251}, "sites": [["Ba", "1a", 0, 0, 0], ["Au", "2c", "1/3", "2/3", 0], ["Zn", "3g", 0.5, 0, 0.5]], "relaxed_in": "r²SCAN", "starting_structure": "a calculated one from the Alexandria database"}, "values": {"unscreened_plasma_energy_of_free_electrons_eV": 5.41, "least_unscreened_plasma_energy_over_polarisations_eV": 4.23, "polarisation_of_plasmon_and_onset": "along c", "lowest_plasmon_eV": 8.19, "interband_onset_eV": null, "reflectance_percent": {"450 nm": 66, "550 nm": 72, "633 nm": 75, "650 nm": 75}, "permittivity_at_633_nm": {"ε1": -15, "ε2": 12}, "interband_ε2": {"0.5 eV": 135, "0.75 eV": 67, "1 eV": 41, "1.25 eV": 24, "1.5 eV": 21, "2 eV": 12, "3 eV": 5.3, "5 eV": 5.4}, "plasmonic_quality_−ε1/ε2_at_633_nm": 1.2, "colour_CIELAB": {"L*": 88, "a*": 0, "b*": 5, "C*": 5}, "sunlight_absorbed_by_an_opaque_piece_percent": 25, "daylight_through_a_10_nm_film_percent": 34, "width_of_hyperbolic_range_eV": 0.0, "absorption_of_a_small_sphere_in_water_um2_per_um3": {"400 to 700 nm": 22, "700 to 1350 nm": 3.2}, "mean_interband_ε2_from_800_to_2500_nm": 49}, "ground_state": {"method": "r²SCAN", "program": "dft", "energy_above_hull_meV_per_atom": 86, "magnetic_order": "none"}, "notes_on_the_results": {"notes": ["The free electrons' plasma energy is 5.41 eV (4.2 across c and 7.2 along c). The plasmon is given for light polarised along c, where the crystal conducts best. With the transitions between bands, the lowest plasmon lies at 8.19 eV, where that polarisation's ε₁ rises through zero and ε₂, with the free electrons' part, is 1.9.", "Up to 8 eV, the mean ε₂ of the transitions between bands has a local peak of 5.3 at 4.9 eV. For light polarised along c, the ε₂ of the transitions between bands is already over 1 at 0.3 eV, the lowest energy that is looked at, so no onset is given. A clear window, in which it stays under 1 just above the plasmon, is looked for only where the plasmon lies under 5 eV.", "At 633 nm, by axis, ε is −12 + 15i across c and −22 + 6.9i along c. Depending on the polarisation, it reflects 68% across c and 89% along c, a contrast of 21 points.", "Between 0.5 and 5 eV, a small sphere of it in water absorbs with its most prominent peak at 3.64 eV, where its cross-section for each volume is 109 μm² per μm³ and ε is −3.6 + 1.9i for the polarisation that absorbs most. The sphere's plasmon needs ε₁ near −3.5 and a small ε₂.", "From 7.25 eV to 7.38 eV, ε₁ is negative for one polarisation and positive for another. But to count as hyperbolic it has to be larger in size than ε₂ in both, and no such range is 0.05 eV wide. Within that stretch it comes nearest at 7.32 eV, where ε is 0.05 + 2.8i across c and −0.46 + 1.8i along c.", "The remaining notes are on the crystal's structure and ground state.", "The crystal lies 86 meV per atom above another structure of this formula, one from our own calculations in space group Cmcm."]}, "run_times": {"this_property": ["r²SCAN single point with independent-particle optics (6 atoms, 640 k-points, 87 bands, k·p interpolation between the k-points): 45 s on 4 vCPUs (Intel Xeon)."]}}